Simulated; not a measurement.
{"material": "amorphous Sn₃₆In₃₄Hf₃₀ oxide", "family": "amorphous oxide semiconductors", "design": {"base": "Sn", "second": "In", "second_percent": 34, "third": "Hf", "third_percent": 30, "fourth": null, "fourth_percent": 0}, "nominal_atomic_percent": {"Hf": 10.6, "In": 12.01, "O": 64.66, "Sn": 12.72}, "method": "One cell of this glass, which learned potentials quenched from the melt and DFT then relaxed. One cell's values scatter about the glass's. Springs kept the hot anions from pairing. So fast a quench leaves more disorder than a real glass has, and the composition may really crystallise or unmix. VASP then calculated the cells in r²SCAN+rVV10 at one k-point, without spin. A cell counts as relaxed if no force is over 0.15 eV/Å. A learned potential proposes how the ions follow a strain or a field, and directions in which it slides are pinned. That can leave one cell's modulus a fifth too high. The moduli are Voigt's averages, an upper bound. Neighbours are counted within 1.32 times the cation's usual distance to its three nearest anions, and their means are over the cations. The mean bond length averages each kind of bond's median. The formation energy is from the elements' crystals and molecules, whose runs had their own cutoff and k-meshes, with no correction. The electrons' responses are plain r²SCAN's. ε∞ is from our DFT code, by perturbation theory on a 3×3×3 mesh, with the cells as VASP had relaxed them. The ions' part of κ is VASP's, with Born charges from a finite field at one k-point. The spectrum is VASP's, of independent electrons on a 3×3×3 mesh, with the empty bands raised by HSE06's shift. Tauc's line is fitted where α is 30,000 to 200,000 per cm, and no gap is given where it ends well below the cells' lowest transitions. The index is at 633 nm, from our DFT code's ε∞, with that spectrum's dispersion.", "check_against_measurements": {"summary": "Against measurements on dense films and bulk glasses of oxides and oxynitrides, this method's mean error, and its root-mean-square error in a change, were: density 1% low and 5% (45 cases); Young's modulus 18% low and 21% (29 cases); index 1% high and 3% (34 cases); dielectric constant κ 3% low and 37% (76 cases); Tauc gap 13% low and 23% (31 cases, and 1 with no value). Over amorphous materials of all sorts, they were 1% high and 2% for 50 bond lengths, and 1% high and 13% for 53 coordination numbers. No formation energy or thermal conductivity was compared. Those cases had ε∞ from VASP's finite field at one k-point, so the index and κ with our DFT code's ε∞ haven't been compared with measurements.", "properties": {"density": {"bar": "met", "least_change_taken_as_resolved": "12%"}, "Young's modulus": {"bar": "missed, with an error in a change of 21% (23% among films), against a bar of 11% and 64% for predicting no change", "least_change_taken_as_resolved": "26%"}, "refractive index": {"bar": "missed, with an error in a change of 4.1% among films, against a bar of 3.5% and 19% for predicting no change", "least_change_taken_as_resolved": "7%"}, "dielectric constant κ": {"bar": "missed, with an error in a change of 37% (45% among films), against a bar of 15% and 90% for predicting no change", "least_change_taken_as_resolved": "57%"}, "mean bond length": {"bar": "missed, with an error in a change of 2.7% among films, against a bar of 2% and 22% for predicting no change", "least_change_taken_as_resolved": "4%"}, "mean coordination number": {"bar": "missed, with an error in a change of 13% (15% among films), against a bar of 10% and 69% for predicting no change", "least_change_taken_as_resolved": "17%"}}}, "atoms_in_the_cell": {"Hf": 11, "In": 12, "O": 64, "Sn": 12}, "density_g_per_cm3": 7.297, "youngs_modulus_gpa": 120.088, "mean_coordination": 5.914, "mean_bond_length_angstrom": 2.099, "formation_energy_ev_per_atom": -2.392, "static_dielectric_constant": 17.172, "refractive_index": 2.073, "bulk_modulus_gpa": 113.175, "shear_modulus_gpa": 45.379, "electronic_dielectric_constant": 4.141, "hse06_gap_between_levels_at_gamma_ev": 3.187, "failures": [], "structure_from_the_learned_potential": {"cubic_cell_side_angstrom": 10.989, "positions_angstrom": {"Hf": [[0.043, 2.149, 1.473], [4.296, 8.849, 4.988], [7.701, 3.225, 3.552], [2.788, 3.977, 1.03], [5.304, 0.423, 7.245], [1.741, 6.818, 2.526], [2.254, 5.854, 5.485], [8.76, 8.134, 10.805], [5.027, 5.864, 3.62], [9.01, 6.447, 2.537], [9.139, 10.479, 1.929]], "In": [[5.344, 3.083, 9.411], [5.711, 6.039, 10.842], [9.958, 10.658, 7.9], [10.953, 3.22, 8.004], [4.59, 3.415, 5.949], [7.879, 5.362, 8.386], [10.756, 5.518, 10.971], [3.711, 8.884, 8.808], [7.755, 10.613, 5.051], [1.441, 10.669, 3.467], [6.314, 10.837, 10.365], [8.06, 2.284, 6.995]], "O": [[2.827, 10.141, 10.4], [9.995, 1.572, 7.161], [5.925, 6.695, 1.802], [4.761, 4.371, 7.907], [1.729, 5.558, 0.691], [5.945, 7.639, 4.173], [2.54, 3.851, 5.286], [5.843, 4.012, 4.074], [2.453, 5.928, 7.485], [4.405, 1.215, 9.489], [10.285, 9.256, 0.714], [7.994, 4.379, 6.474], [10.813, 6.638, 1.926], [7.191, 10.449, 2.965], [0.451, 4.937, 9.051], [8.28, 8.227, 2.058], [10.121, 2.88, 3.204], [7.763, 1.74, 4.867], [2.113, 8.364, 1.109], [3.172, 7.15, 4.138], [4.451, 4.205, 10.98], [3.941, 1.444, 6.074], [9.607, 10.147, 4.004], [10.896, 4.195, 6.017], [3.484, 5.307, 2.47], [8.729, 6.135, 0.537], [4.464, 7.006, 9.468], [0.61, 7.162, 6.146], [6.908, 4.51, 10.017], [1.681, 1.941, 7.88], [10.631, 7.413, 9.969], [9.126, 1.307, 0.93], [2.777, 10.128, 5.027], [9.45, 7.169, 4.498], [0.495, 10.869, 9.531], [7.308, 7.317, 9.63], [9.532, 6.423, 7.57], [8.729, 9.097, 6.338], [6.59, 6.817, 7.217], [7.474, 0.189, 7.266], [5.768, 9.713, 8.605], [7.826, 9.897, 0.357], [1.122, 1.367, 4.795], [4.413, 5.588, 5.609], [4.032, 8.081, 6.84], [2.775, 0.455, 2.071], [4.414, 9.23, 2.958], [0.066, 0.28, 2.08], [1.777, 2.374, 10.927], [10.123, 3.612, 0.378], [7.395, 3.324, 1.655], [5.305, 9.42, 0.564], [8.54, 4.991, 3.875], [1.719, 8.24, 8.897], [6.0, 2.331, 7.304], [5.679, 10.153, 5.675], [0.986, 5.459, 3.914], [3.226, 10.699, 7.821], [6.908, 1.751, 10.063], [8.895, 9.287, 9.012], [0.909, 8.574, 3.609], [8.929, 3.379, 8.895], [1.637, 3.065, 2.458], [0.434, 10.103, 6.48]], "Sn": [[6.304, 8.73, 2.366], [9.43, 5.57, 5.705], [4.574, 6.281, 7.573], [2.075, 0.54, 6.347], [8.269, 2.961, 10.881], [2.344, 0.971, 9.529], [3.508, 9.853, 1.309], [10.566, 8.739, 5.159], [0.623, 6.725, 8.141], [0.813, 3.327, 4.311], [7.402, 8.577, 7.851], [0.888, 9.096, 10.526]]}}, "structure_relaxed_by_dft": {"cubic_cell_side_angstrom": 10.963, "positions_angstrom": {"Hf": [[0.048, 2.148, 1.459], [4.332, 8.826, 4.964], [7.822, 3.188, 3.579], [2.802, 3.967, 1.054], [5.147, 0.421, 7.357], [1.72, 6.818, 2.527], [2.282, 5.86, 5.486], [8.758, 8.049, 10.674], [5.057, 5.825, 3.609], [8.912, 6.394, 2.498], [9.158, 10.431, 1.825]], "In": [[5.317, 3.116, 9.406], [5.706, 6.06, 10.8], [9.992, 10.572, 7.901], [10.847, 3.152, 7.997], [4.655, 3.398, 5.886], [7.755, 5.494, 8.334], [10.754, 5.463, 10.96], [3.597, 8.811, 8.775], [7.739, 10.593, 4.842], [1.482, 10.655, 3.381], [6.47, 10.814, 10.167], [8.013, 2.253, 7.095]], "O": [[2.807, 10.147, 10.373], [9.914, 1.478, 7.08], [5.941, 6.644, 1.813], [4.993, 4.423, 7.84], [1.738, 5.549, 0.727], [5.966, 7.638, 4.153], [2.566, 3.845, 5.285], [5.914, 3.998, 4.104], [2.451, 5.876, 7.496], [4.308, 1.291, 9.281], [10.291, 9.123, 0.727], [8.006, 4.38, 6.534], [10.75, 6.569, 1.979], [7.174, 10.438, 2.834], [0.42, 4.868, 9.019], [8.248, 8.206, 1.973], [10.061, 2.834, 3.249], [7.705, 1.695, 4.956], [2.181, 8.345, 1.099], [3.2, 7.14, 4.111], [4.429, 4.243, 10.939], [3.911, 1.444, 6.077], [9.633, 10.132, 3.874], [10.859, 4.158, 6.024], [3.508, 5.228, 2.503], [8.724, 6.086, 0.497], [4.353, 6.945, 9.453], [0.586, 7.119, 6.118], [6.928, 4.521, 9.974], [1.591, 1.903, 7.832], [10.657, 7.329, 9.97], [9.055, 1.357, 1.025], [2.835, 10.135, 4.953], [9.366, 7.201, 4.49], [0.454, 10.842, 9.551], [7.169, 7.3, 9.668], [9.514, 6.414, 7.567], [8.668, 9.332, 6.261], [6.562, 6.989, 7.169], [7.298, 0.121, 7.958], [5.524, 9.607, 8.638], [7.96, 9.898, 0.189], [1.107, 1.354, 4.732], [4.427, 5.581, 5.589], [3.911, 8.037, 6.767], [2.88, 0.501, 2.056], [4.433, 9.21, 2.932], [0.145, 0.231, 1.911], [1.764, 2.365, 10.912], [10.106, 3.579, 0.374], [7.492, 3.588, 1.725], [5.391, 9.447, 0.541], [8.574, 4.979, 3.933], [1.619, 8.275, 8.811], [5.981, 2.261, 7.284], [5.796, 10.049, 5.843], [0.999, 5.457, 3.94], [3.121, 10.645, 7.782], [6.649, 1.846, 10.449], [8.967, 9.024, 8.834], [0.943, 8.554, 3.572], [8.879, 3.169, 8.935], [1.595, 3.07, 2.464], [0.459, 10.046, 6.423]], "Sn": [[6.295, 8.686, 2.31], [9.44, 5.582, 5.713], [4.573, 6.296, 7.547], [2.045, 0.53, 6.286], [8.205, 3.003, 10.906], [2.284, 0.98, 9.486], [3.586, 9.87, 1.264], [10.548, 8.735, 5.09], [0.608, 6.663, 8.129], [0.82, 3.333, 4.327], [7.264, 8.826, 7.72], [0.905, 9.058, 10.53]]}}, "run_times": ["r²SCAN response to a field in our DFT code, 4 runs (99 to 102 atoms): 33 to 34 s each on one H100."]}